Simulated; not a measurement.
{"formula": "KMo2O2Cl7", "space_group": "C2/c", "property": "Bader charges", "method": {"name": "r²SCAN+U+rVV10 (U = 2.7 eV on Mo), with Bader's analysis of the density", "program": "our DFT code", "known_error": "In our tests on over 100 crystals, our DFT code's and VASP's mean charges of an element differed by 0.01 e in the median, and by about 0.3 e at most, in perchlorates, where our DFT code's match a calculation with all the electrons."}, "notes": ["Sites are numbered by element in the order of the structure's list, and are given only where an element's atoms differ by 0.05 e or more.", "A Bader charge is not an oxidation state: in a salt it's usually smaller, and in an alloy it also counts how the atoms share the space.", "Our own script averages the atoms' charges, and gives any maximum of the density on a bond between two like atoms of a non-metal or metalloid to those atoms.", "The remaining notes are on the crystal's structure and ground state.", "r²SCAN+U+rVV10 can choose the wrong magnetic order, or give one to a crystal that really has none.", "A U can give moments to a compound with one d electron that really has none, as it does the metal SrVO₃, and VO₂, whose ions really pair."], "caution": "The crystal's structure or ground state is in some doubt; see the notes after the results.", "structure": {"cell": {"a": 10.948, "b": 11.439, "c": 10.179, "beta": 110.25}, "sites": [["K", "4e", 0, 0.0842, 0.25], ["Mo", "8f", 0.1167, 0.2592, 0.6621], ["O", "8f", 0.2422, 0.171, 0.2919], ["Cl", "4e", 0, 0.5908, 0.25], ["Cl", "8f", 0.0108, 0.322, 0.4334], ["Cl", "8f", 0.1352, 0.1632, 0.8793], ["Cl", "8f", 0.1621, 0.0791, 0.5815]], "relaxed_in": "r²SCAN+U+rVV10 (U = 2.7 eV on Mo)", "starting_structure": "a calculated one from the Materials Project"}, "values": {"mean_charges_e": {"K": 0.88, "Mo": 2.26, "O": -0.75, "Cl": -0.56}, "charges_of_unlike_sites_e": {"Cl1": -0.52, "Cl2": -0.54, "Cl3": -0.6, "Cl4": -0.56}, "mean_basin_volumes_Å3": {"K": 19.6, "Mo": 11.7, "O": 17.9, "Cl": 30.5}}, "ground_state": {"method": "r²SCAN+U+rVV10", "program": "our DFT code", "energy_above_hull_meV_per_atom": 7, "magnetic_order": "ferromagnetic", "kind_of_order_is_decided_in_this_method": false}, "notes_on_the_results": {"notes": ["The basins leave out 2% of the cell, where the density is under 0.001 electrons per bohr³.", "The remaining notes are on the crystal's structure and ground state.", "The magnetic order is undecided, since the lowest states are too close to rank with confidence.", "The gap depends on the order: in r²SCAN+U+rVV10 and on the same k-points, another state, with opposed spins and no net moment, has a gap that is 0.10 eV wider.", "The gap in r²SCAN+U+rVV10 may be too narrow, but a U on Mo or W can also open a gap in a crystal that is really a metal."]}, "run_times": {"this_property": ["Our DFT code, r²SCAN+U+rVV10 single point with Bader charges (24 atoms, 96 k-points, spin-polarised): 67 s on 16 vCPUs (AMD EPYC)."]}}